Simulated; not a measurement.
{"formula": "La4InSbN", "space_group": "Cmcm", "property": "relaxed structure and formation energy", "method": {"name": "r²SCAN+rVV10", "program": "dft"}, "notes": ["A learned potential took the relaxation's first steps, and DFT finished it. No distortion of lower symmetry was looked for, except any that an order of spins or orbitals brings, so the crystal may be unstable against one.", "The values with spin–orbit coupling rest on a further run, with no atom moved and the spins started along c. All the others leave it out.", "The hull is built from a list of measured and predicted phases of these elements, in the same method. Most of those were relaxed by a learned potential and then loosely by DFT, which in a few left the potential's cell as it was.", "The states at the Fermi level are averaged over about 0.1 eV.", "A label such as La1 counts that element's sites, in the structure's order.", "The formation energy is relative to double hcp La, fcc In, rhombohedral Sb and N₂ molecules.", "Our list of phases has no other structure of this formula, so none was compared."], "caution": "Some of these results are doubtful; see the notes after them.", "structure": {"cell": {"a": 7.006, "b": 16.925, "c": 7.023}, "sites": [["La", "4c", 0, 0.0835, 0.25], ["La", "4c", 0, 0.4159, 0.25], ["La", "8d", 0.25, 0.25, 0], ["In", "4c", 0, 0.611, 0.25], ["Sb", "4c", 0, 0.8899, 0.25], ["N", "4c", 0, 0.2644, 0.25]], "relaxed_in": "r²SCAN+rVV10", "before_relaxation": {"source": "a calculated one from the Alexandria database", "space_group": "Cmcm", "cell": {"a": 7.067, "b": 16.843, "c": 7.082}, "sites": [["La", "4c", 0, 0.0858, 0.25], ["La", "4c", 0, 0.4131, 0.25], ["La", "8d", 0.25, 0.25, 0], ["In", "4c", 0, 0.6109, 0.25], ["Sb", "4c", 0, 0.8904, 0.25], ["N", "4c", 0, 0.2617, 0.25]]}}, "values": {"formation_energy_eV_per_atom": -1.088, "energy_above_hull_meV_per_atom": 106, "cohesive_energy_eV_per_atom": 4.97, "band_gap_eV": 0.0, "states_at_fermi_level_per_eV_per_atom": 0.68, "unenhanced_sommerfeld_coefficient_mJ_per_K2_per_mol_of_atoms": 1.59, "density_g_per_cm3": 6.43, "volume_Å3_per_atom": 29.74, "magnetic_order": "ferromagnetic", "kind_of_order_is_decided_in_this_method": false, "net_moment_μB_per_formula_unit": 0.66, "formation_energy_with_spin_orbit_eV_per_atom": -1.091, "band_gap_with_spin_orbit_eV": 0.0, "states_at_fermi_level_with_spin_orbit_per_eV_per_atom": 0.68, "dimensions_of_bonding": 3, "is_polar": false, "nearest_neighbours_Å": {"La–N": 2.49, "La–Sb": 3.28, "La–In": 3.3}, "neighbours": {"La1": "1 N at 3.06 Å, 3 Sb (1 at 3.28 and 2 at 3.54 Å), 2 In at 3.53 Å and 4 La at 3.75 Å", "La2": "1 N at 2.56 Å, 3 In (1 at 3.30 and 2 at 3.54 Å), 2 Sb at 3.53 Å and 4 La at 3.75 Å", "La3": "2 N at 2.49 Å (180° apart), 2 In at 3.42 Å, 2 Sb at 3.43 Å and 8 La (2 at 3.50, 2 at 3.51 and 4 at 3.75 Å)", "In": "9 La at 3.30 to 3.54 Å", "Sb": "9 La at 3.28 to 3.54 Å", "N": "6 La (4 at 2.49, 1 at 2.56 and 1 at 3.06 Å) [NLa₆ octahedron, uneven bonds, angles 84 to 96°]"}, "lowest_mixture_of_other_formulas": [{"formula": "La3InN", "space_group": "Pm-3m", "share_of_atoms": 0.714, "formation_energy_eV_per_atom": -1.064, "structure_is_from": "the Materials Project"}, {"formula": "LaSb", "space_group": "Fm-3m", "share_of_atoms": 0.286, "formation_energy_eV_per_atom": -1.52, "structure_is_from": "the Materials Project"}], "energy_above_that_mixture_meV_per_atom": 106}, "notes_on_the_results": {"notes": ["The magnetic order is undecided, since a rougher run with opposed spins, which are slight within the atomic spheres, ended near or below parallel spins and wasn't followed up. DFT often gives a metal weak moments that the real one lacks, so this one's may not be real."], "on_the_method": {"known_error": "On compounds with a large volume per atom in our tests, it missed measured formation enthalpies by 0.06 eV per atom and volumes by 1.7% on average. Its competing phases and elements may have used any of our builds. Put on one zero, their energies agreed within 0.13 meV per atom in nine of ten, but about one magnetic run in fifty ended in another state."}}, "run_times": {"relaxation_and_ground_state": ["The learned potential PET-MAD, first guess at the structure, which DFT may not use (14 atoms): 8 s on 4 vCPUs (Intel Xeon).", "r²SCAN+rVV10 single point, 2 runs (14 atoms): 37 s (90 k-points, light settings) and 58 s (24 k-points, spin-polarised) on 4 vCPUs (Intel Xeon).", "r²SCAN+rVV10 single point, 11 runs: from 16 s (14 atoms, 96 k-points, spin-polarised, light settings) to 1.9 min (28 atoms, 72 k-points, spin-polarised, light settings) on 16 vCPUs, summing to 6.4 min.", "r²SCAN+rVV10 relaxation, 2 runs (14 atoms, 120 k-points, 6 steps): 15 s and 49 s (spin-polarised) on 16 vCPUs (AMD EPYC).", "r²SCAN+rVV10 single point with band energies (14 atoms, 200 k-points, bands at 110 k-points, spin-polarised): 80 s on 16 vCPUs (Intel Xeon).", "r²SCAN+rVV10 single point with density of states (14 atoms, 48 k-points, 384-point k-mesh for the density of states, spin-polarised): 32 s on 16 vCPUs (AMD EPYC).", "r²SCAN+rVV10+SOC single point with density of states (14 atoms, 48 k-points, 384-point k-mesh for the density of states): 91 s on 16 vCPUs (AMD EPYC).", "Together these used 3.0 vCPU-hours."]}}